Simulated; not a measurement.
{"formula": "V12MnGa3", "space_group": "Pmmm", "property": "magnetic ground state among collinear orders", "method": {"name": "r²SCAN", "program": "dft", "known_error": "On metals of V to Ni other than oxides and halides in our tests, it told rightly whether a magnet has a net moment or is an antiferromagnet in 82 of 96, made strong magnets' net moments 14% too large on average, and gave moments to 13 of 22 that have no magnetic order. Its competing phases and elements may have used any of our builds. Put on one zero, their energies agreed within 0.13 meV per atom in nine of ten, but about one magnetic run in fifty ended in another state."}, "notes": ["The moments are spins alone, and a site's is that within a sphere whose radius is about 0.4 of its atom's shortest bond.", "A label such as V1 counts that element's sites, in the structure's order.", "Moments that are too large can reverse the polarisation's sign, as they do in iron.", "In our tests r²SCAN made most magnetic metals' net moments too large, a few by over half. A weak moment can be several times too large, and even a large one may not be real."], "caution": "Some of these results are doubtful; see the notes after them.", "structure": {"cell": {"a": 4.726, "b": 4.755, "c": 9.474}, "sites": [["V", "2i", 0.2565, 0, 0], ["V", "2j", 0.251, 0, 0.5], ["V", "2r", 0, 0.5, 0.1195], ["V", "2r", 0, 0.5, 0.3728], ["V", "4v", 0.5, 0.2569, 0.2457], ["Mn", "1f", 0.5, 0.5, 0], ["Ga", "1h", 0.5, 0.5, 0.5], ["Ga", "2q", 0, 0, 0.2498]], "relaxed_in": "r²SCAN", "starting_structure": "a calculated one from the Alexandria database"}, "values": {"magnetic_order": "ferrimagnetic", "kind_of_order_is_decided_in_this_method": true, "net_moment_μB_per_formula_unit": 3.31, "magnetisation_T": 0.18, "site_moments_μB": {"V1": 0.34, "V2": 0.26, "V3": 0.42, "V4": 0.15, "V5": 0.46, "Mn": -2.35}, "spin_polarisation_at_fermi_level_percent": -30, "list_of_orders": [{"order": "parallel spins on Mn with V1, V2, V3 and V5 opposed (0.3 to 0.6 μB on V)", "energy_meV_per_magnetic_atom": -0.4}, {"order": "parallel spins on Mn with V1, V3 and V5 opposed", "energy_meV_per_magnetic_atom": 0}, {"order": "spins opposed in all of the V2–V2 pairs at 2.35 Å, none of the Mn–Mn pairs at 4.73 Å, none of the V2–V2 pairs at 4.76 Å and half of the Mn–V2 pairs at 5.43 Å (0.6 μB on V)", "energy_meV_per_magnetic_atom": 24}]}, "ground_state": {"method": "r²SCAN", "program": "dft", "energy_above_hull_meV_per_atom": 32}, "notes_on_the_results": {"notes": ["By their coarse meshes of k-points, the list's energies can be several meV off.", "The polarisation is averaged over about 0.1 eV, and is negative since it favours the minority spin.", "No state is clearly lower than this one, of those found from 63 collinear starts. The list's distances and energies, per Mn, are from rougher runs with fewer k-points, on the structure relaxed from parallel spins. With the two compared states relaxed and with the full k-points, the best other state whose large spins aren't parallel lies 7.5 meV per Mn higher. The list leaves out further states, from +98 up."]}}